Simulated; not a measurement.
{"formula": "C15H14BrN", "space_group": "Cc", "property": "relaxed structure and formation energy", "method": {"name": "r²SCAN+rVV10", "program": "dft", "known_error": "On molecular and organic crystals with hydrogen in our tests, none with a Hubbard U, it put 14 formation energies 0.1 eV per atom below their measured enthalpies, and made volumes 5% too small, on average. Its competing phases and elements may have used any of our builds. Put on one zero, their energies agreed within 0.13 meV per atom in nine of ten, but about one magnetic run in fifty ended in another state."}, "notes": ["The hull is built from a list of measured and predicted phases of these elements, in the same method. Most of those were relaxed by a learned potential and then loosely by DFT, which in a few left the potential's cell as it was.", "The formation energy leaves out zero-point energy, which matters with so much hydrogen.", "The cohesive energy is relative to free atoms, and not to free molecules.", "An organic compound can lie far above the hull and still keep, since its bonds change only over high barriers.", "The groups are judged by their atoms' distances, and leave out bonds to metals.", "A label such as C1 counts that element's sites, in the structure's order.", "The formation energy is relative to graphite, H₂ molecules, N₂ molecules and solid Br₂.", "Our list of phases has no other structure of this formula, so none was compared.", "In a crystal of molecules, the gap in r²SCAN+rVV10 was typically 35 to 45% narrower than by G₀W₀ in our tests."], "structure": {"cell": {"a": 7.201, "b": 15.108, "c": 11.452, "beta": 97.48}, "sites": [["C", "4a", 0, 0.0094, 0], ["C", "4a", 0.0033, 0.0823, 0.5129], ["C", "4a", 0.0432, 0.4497, 0.9098], ["C", "4a", 0.0508, 0.3616, 0.876], ["C", "4a", 0.0751, 0.141, 0.4235], ["C", "4a", 0.3606, 0.4723, 0.677], ["C", "4a", 0.3661, 0.4368, 0.1936], ["C", "4a", 0.3846, 0.0144, 0.215], ["C", "4a", 0.3928, 0.1024, 0.1828], ["C", "4a", 0.4248, 0.3357, 0.5643], ["C", "4a", 0.4288, 0.4342, 0.5803], ["C", "4a", 0.4378, 0.3809, 0.1129], ["C", "4a", 0.461, 0.0104, 0.828], ["C", "4a", 0.4769, 0.1654, 0.2624], ["C", "4a", 0.4882, 0.2583, 0.2308], ["H", "4a", 0.053, 0.1953, 0.1081], ["H", "4a", 0.0479, 0.1976, 0.8022], ["H", "4a", 0.0539, 0.0376, 0.9238], ["H", "4a", 0.1021, 0.4706, 0.9973], ["H", "4a", 0.1166, 0.3134, 0.9387], ["H", "4a", 0.1324, 0.1023, 0.3564], ["H", "4a", 0.1828, 0.1863, 0.4639], ["H", "4a", 0.3069, 0.3065, 0.6017], ["H", "4a", 0.3006, 0.4307, 0.7395], ["H", "4a", 0.3073, 0.4078, 0.2672], ["H", "4a", 0.3192, 0.0343, 0.6534], ["H", "4a", 0.3354, 0.1231, 0.0951], ["H", "4a", 0.4115, 0.3177, 0.4713], ["H", "4a", 0.4614, 0.318, 0.8796], ["N", "4a", 0.4358, 0.2888, 0.1273], ["Br", "4a", 0.4578, 0.1321, 0.87]], "relaxed_in": "r²SCAN+rVV10", "before_relaxation": {"source": "a measured one from the Crystallography Open Database", "space_group": "Cc", "cell": {"a": 7.554, "b": 15.323, "c": 11.714, "beta": 97.13}, "sites": [["C", "4a", 0, 0.0053, 0], ["C", "4a", 0.0035, 0.0846, 0.5159], ["C", "4a", 0.0461, 0.447, 0.8971], ["C", "4a", 0.054, 0.3605, 0.8656], ["C", "4a", 0.0798, 0.1436, 0.4306], ["C", "4a", 0.3596, 0.474, 0.6686], ["C", "4a", 0.3638, 0.4375, 0.187], ["C", "4a", 0.3813, 0.02, 0.2114], ["C", "4a", 0.3917, 0.1068, 0.1809], ["C", "4a", 0.4236, 0.3409, 0.5549], ["C", "4a", 0.4298, 0.4377, 0.5753], ["C", "4a", 0.4347, 0.3804, 0.1109], ["C", "4a", 0.459, 0.0054, 0.8202], ["C", "4a", 0.4774, 0.167, 0.2575], ["C", "4a", 0.488, 0.2601, 0.2266], ["H", "4a", 0.0116, 0.1872, 0.1088], ["H", "4a", 0.0383, 0.2008, 0.7822], ["H", "4a", 0.0465, 0.0283, 0.9365], ["H", "4a", 0.0987, 0.4656, 0.969], ["H", "4a", 0.1109, 0.3202, 0.9171], ["H", "4a", 0.1271, 0.1088, 0.3734], ["H", "4a", 0.1733, 0.1787, 0.4702], ["H", "4a", 0.3073, 0.3192, 0.5649], ["H", "4a", 0.309, 0.4378, 0.7194], ["H", "4a", 0.3187, 0.4149, 0.2512], ["H", "4a", 0.3238, 0.0205, 0.6604], ["H", "4a", 0.3409, 0.1251, 0.1084], ["H", "4a", 0.448, 0.3289, 0.478], ["H", "4a", 0.4873, 0.3192, 0.8941], ["N", "4a", 0.4311, 0.2889, 0.1271], ["Br", "4a", 0.4477, 0.1249, 0.8608]]}}, "values": {"formation_energy_eV_per_atom": -0.014, "energy_above_hull_meV_per_atom": 206, "cohesive_energy_eV_per_atom": 5.0, "band_gap_eV": 2.65, "gap_is_direct": false, "least_direct_gap_eV": 2.7, "density_g_per_cm3": 1.55, "volume_Å3_per_atom": 9.96, "magnetic_order": "none", "covalent_groups_of_non_metals_per_formula_unit": {"C15H14BrN": 1}, "dimensions_of_bonding": 0, "is_polar": true, "nearest_neighbours_Å": {"C–H": 1.08, "C–N": 1.28, "C–C": 1.38, "C–Br": 1.9}, "neighbours": {"C1, C3, C4, C6, C7, C8 and C9": "1 H at 1.08 to 1.09 Å and 2 C at 1.38 to 1.40 Å (C–C–C 118 to 123°)", "C2, C11 and C14": "3 C at 1.39 to 1.50 Å", "C5 and C10": "3 H at 1.09 to 1.10 Å and 1 C at 1.50 Å", "C12": "2 C at 1.40 and 1.41 Å and 1 N at 1.40 Å", "C13": "2 C at 1.39 Å (122° apart) and 1 Br at 1.90 Å", "C15": "1 H at 1.10 Å, 1 N at 1.28 Å and 1 C at 1.45 Å (N–C–C 124°)", "H1, H2, H3, H4, H5, H6, H7, H8, H9, H10, H11, H12, H13 and H14": "1 C at 1.08 to 1.10 Å", "N": "2 C at 1.28 and 1.40 Å (117° apart)", "Br": "1 C at 1.90 Å"}, "lowest_mixture_of_other_formulas": [{"formula": "CH4", "space_group": "I-43m", "share_of_atoms": 0.403, "formation_energy_eV_per_atom": -0.258, "structure_is_from": "the Materials Project"}, {"formula": "C", "share_of_atoms": 0.403}, {"formula": "NH4Br", "space_group": "P-43m", "share_of_atoms": 0.194, "formation_energy_eV_per_atom": -0.6, "structure_is_from": "the Materials Project"}], "energy_above_that_mixture_meV_per_atom": 206}, "measured": ["Measured at 292 K: a = 7.554 Å, b = 15.323 Å, c = 11.714 Å and β = 97.13° (Jiao et al., Acta Crystallographica E, 2006; COD 2210684). The relaxed volume is 8.2% smaller. In the measured cell, the relaxed fractional coordinates put every atom but H within 0.15 Å of its measured place, and every H within 0.43 Å. A measured place of H is often rough, above all where it was found with X-rays, which hardly see H and put it too near the atom that it is bonded to."], "notes_on_the_results": {"notes": ["DFT reaches this structure both by itself and after a learned potential has taken the relaxation's first steps. No distortion of lower symmetry was looked for, except any that an order of spins or orbitals brings, so the crystal may be unstable against one.", "Its volume ends 8% smaller than in the measured structure from which it began. The calculation leaves out thermal and zero-point expansion.", "The strongest bonds, judged by their lengths, form separate C₁₅H₁₄NBr groups, and the shortest contact between those is H–H at 2.29 Å. Between atoms other than H it is C–C at 3.40 Å.", "No moments survive from a start with parallel spins.", "The band gap is indirect, from the zone-boundary point k = (0, 1, 0) to the zone-boundary point k = (0.5, 0.5, −0.5). The least direct gap lies at the zone-boundary point k = (0, 1, 0). Here k is in the reciprocal axes of the conventional cell."]}, "run_times": {"relaxation_and_ground_state": ["The learned potential PET-MAD, first guess at the structure, which DFT may not use (62 atoms): 29 s on 4 vCPUs (AMD EPYC).", "r²SCAN+rVV10 single point, 2 runs (62 atoms, 18 k-points, spin-polarised): 15 to 18 s each on 16 vCPUs (AMD EPYC).", "r²SCAN+rVV10 relaxation, 5 runs (62 atoms): from 11 s (16 k-points, 2 steps) to 31 s (18 k-points, 13 steps) on 16 vCPUs (AMD EPYC), summing to 93 s.", "r²SCAN+rVV10 single point with band energies, 2 runs (62 atoms, 16 k-points): 18 s (bands at 27 k-points) and 49 s (bands at 47 k-points) on 16 vCPUs.", "Together these used 53 vCPU-minutes."]}}